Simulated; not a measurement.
{"formula": "NbAu", "space_group": "Cmme", "property": "plasma frequency and Fermi velocity", "method": {"name": "r²SCAN", "program": "The DFT code and BoltzTraP2 26.3.1", "known_error": "In our tests on 28 metals, its plasma frequencies missed the measured ones by 13% in the median and were mostly too high, most of all in the magnets Fe and FeSn, at 1.7 and 2.6 times the measured."}, "notes": ["BoltzTraP2 interpolated the bands from 9408 irreducible k-points. The sums over the Fermi surface are at 300 K, without spin–orbit coupling. The plasma frequency is Drude's, unscreened. All electrons are taken to have one mean free path λ, which isn't calculated. Correlations that make electrons heavier are left out."], "values": {"plasma_frequency_eV": 6.17, "rms_fermi_velocity_1e5_m_per_s": 6.32, "resistivity_times_mean_free_path_1e-16_ohm_m2": 8.88, "lowest_plasma_frequency_eV": 5.09, "highest_plasma_frequency_eV": 6.92, "resistivity_times_mean_free_path_along_best_axis_1e-16_ohm_m2": 6.45, "resistivity_times_mean_free_path_along_worst_axis_1e-16_ohm_m2": 13.7}, "structure": {"cell": {"a": 3.684, "b": 4.31, "c": 8.896}, "sites": [["Nb", "4g", 0, 0.25, 0.1273], ["Au", "4g", 0, 0.25, 0.6296]], "relaxed_in": "r²SCAN", "starting_structure": "a calculated one from the Alexandria database"}, "ground_state": {"method": "r²SCAN", "program": "dft", "energy_above_hull_meV_per_atom": 41, "magnetic_order": "none"}, "notes_on_the_results": {"notes": ["The plasma frequency is 6.92 eV along a, 6.34 along b and 5.09 along c, with a root mean square of 6.17. On their own k-mesh, these sums have 0.64 states per eV and atom at the Fermi level.", "The resistivity times λ is 6.45 × 10⁻¹⁶ Ω m² along a, 9.13 along b and 13.7 along c, with a harmonic mean of 8.88."]}, "run_times": {"this_property": ["r²SCAN single point with band energies, 13 runs (4 atoms, 726 k-points): from 7 s (bands at 320 k-points) to 35 s (bands at 1,882 k-points) on 4 vCPUs, summing to 3.8 min.", "r²SCAN single point with band energies (4 atoms, 726 k-points, bands at 1,882 k-points): 22 s on 16 vCPUs (AMD EPYC).", "BoltzTraP2, band interpolation and Boltzmann transport, 3 runs (4 atoms, 4 bands): from 8 s (187 irreducible k-points) to 13 s (1,237 irreducible k-points) on 4 vCPUs (AMD EPYC), summing to 30 s.", "BoltzTraP2, band interpolation and Boltzmann transport, 2 runs (4 atoms, 4 bands): 34 s (3,318 irreducible k-points) and 4.4 min (9,408 irreducible k-points) on 32 vCPUs (AMD EPYC).", "Together these used 3.0 vCPU-hours."]}}